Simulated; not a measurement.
{"series": "CH2CNHCH* → CH2CNHC* + H*, on the clean faces of conductors", "what_changes": "the face", "about": "These values are gathered from the members' own records, and the series may have further members that aren't given here. A pair of members is compared in the methods that have both. The methods disagree on it if two put it in opposite orders, each by more than any stated margin, and it's otherwise too close to tell if one is within that margin. Signs are counted likewise. A percentage is null where the mean size is within the margin. Agreement between methods doesn't show that they're right.", "quantities": [{"quantity": "the reaction's energy, in eV", "methods_and_checks": ["Plane-wave PAW DFT. rev-vdW-DF2 made the structures and vibrations, from starts that learned potentials proposed, and r²SCAN+rVV10, optB88-vdW and RPBE are single points on those structures. optB88-vdW is close kin to rev-vdW-DF2, so their agreement shows little, and RPBE has no dispersion, so it binds large fragments too weakly. A star marks what is adsorbed. Each fragment is alone in its cell on a clean face, where a film that grows is crowded and rough. Energies are electronic, with no zero-point energy unless they say so. Against 9 binding energies of H, O and small molecules on Ru, Rh and Ir, derived from measurements, the mean absolute error was 0.33 eV (29% of the mean size) in rev-vdW-DF2, 0.49 (43%) in r²SCAN+rVV10, 0.33 (29%) in optB88-vdW and 0.29 (25%) in RPBE. In rev-vdW-DF2, all of them were too strong. RPBE's error is mostly that of NH₃ and two alkanes, which it binds too weakly or not at all. In rev-vdW-DF2, 7 differences between them of over 0.2 eV (0.61 on average) were 25% off, and 100% had the right sign. So rev-vdW-DF2 missed our pass mark (0.2 eV and 25%, with differences under 50% off and 85% right in sign). Trends between faces are barely tested. No measured case had a halogen, a precursor or a large ligand, or was on Mo or a compound."], "members": [{"member": "Co(0001)", "rev-vdW-DF2": -0.02, "r²SCAN+rVV10": 0.18, "optB88-vdW": 0.02, "RPBE": 0.07}, {"member": "CoSi(100)", "rev-vdW-DF2": 0.64, "r²SCAN+rVV10": 0.63, "optB88-vdW": 0.74, "RPBE": 0.81}, {"member": "Ni(111)", "rev-vdW-DF2": 0.08, "r²SCAN+rVV10": 0.15, "optB88-vdW": 0.12, "RPBE": 0.16}, {"member": "Rh(111)", "rev-vdW-DF2": 0.12, "r²SCAN+rVV10": -0.05, "optB88-vdW": 0.27, "RPBE": 0.32}, {"member": "Ru(0001)", "rev-vdW-DF2": -0.26, "r²SCAN+rVV10": -0.33, "optB88-vdW": -0.18, "RPBE": -0.18}], "agreement": {"margin": 0.05, "all methods but RPBE": {"on_each_member's_sign": {"agree": 3, "disagree": 0, "too_close_to_tell": 2}, "on_each_pair's_order": {"agree": 7, "disagree": 2, "too_close_to_tell": 1}}, "all methods": {"on_each_member's_sign": {"agree": 3, "disagree": 0, "too_close_to_tell": 2}, "on_each_pair's_order": {"agree": 7, "disagree": 2, "too_close_to_tell": 1}}, "r²SCAN+rVV10 against rev-vdW-DF2": {"on_each_member's_sign": {"agree": 3, "disagree": 0, "too_close_to_tell": 2}, "on_each_pair's_order": {"agree": 7, "disagree": 1, "too_close_to_tell": 2}, "mean_difference": 0.004, "mean_absolute_difference_as_percent_of_the_mean_size": 46.4, "mean_absolute_difference_in_changes_between_members_as_percent_of_their_mean_size": 45.4}, "optB88-vdW against rev-vdW-DF2": {"on_each_member's_sign": {"agree": 4, "disagree": 0, "too_close_to_tell": 1}, "on_each_pair's_order": {"agree": 9, "disagree": 0, "too_close_to_tell": 1}, "mean_difference": 0.082, "mean_absolute_difference_as_percent_of_the_mean_size": 36.6, "mean_absolute_difference_in_changes_between_members_as_percent_of_their_mean_size": 14.4}, "RPBE against rev-vdW-DF2": {"on_each_member's_sign": {"agree": 4, "disagree": 0, "too_close_to_tell": 1}, "on_each_pair's_order": {"agree": 9, "disagree": 0, "too_close_to_tell": 1}, "mean_difference": 0.124, "mean_absolute_difference_as_percent_of_the_mean_size": 55.4, "mean_absolute_difference_in_changes_between_members_as_percent_of_their_mean_size": 17.0}}}, {"quantity": "the barrier, as the rise from the reactants to the highest of them, the top and the products, in eV", "methods_and_checks": ["Plane-wave PAW DFT. rev-vdW-DF2 made the structures and vibrations, from starts that learned potentials proposed, and r²SCAN+rVV10, optB88-vdW and RPBE are single points on those structures. optB88-vdW is close kin to rev-vdW-DF2, so their agreement shows little, and RPBE has no dispersion, so it binds large fragments too weakly. A star marks what is adsorbed. Each fragment is alone in its cell on a clean face, where a film that grows is crowded and rough. Energies are electronic, with no zero-point energy unless they say so. Against 15 barriers of small molecules on Ru, Rh, Ir and NiAl, derived from measurements (three are those of functionals that match molecular beams, one of them RPBE), the mean absolute error was 0.41 eV (46% of the mean size) in rev-vdW-DF2, 0.50 (55%) in r²SCAN+rVV10, 0.35 (39%) in optB88-vdW and 0.16 (18%) in RPBE. On average rev-vdW-DF2 put the 7 from the gas 0.56 eV (77%) too low, the 5 splittings on the surface 0.29 eV (31%) too low and the 3 recombinations 0.28 eV (22%) too high. In rev-vdW-DF2, 29 differences between them of over 0.2 eV (0.87 on average) were 58% off, and 86% had the right sign. So rev-vdW-DF2 missed our pass mark (0.2 eV and 25%, with differences under 50% off and 85% right in sign). RPBE met it. Trends between faces are barely tested. No measured case had a halogen, a precursor or a large ligand, or was on Mo or a silicide."], "members": [{"member": "Co(0001)", "rev-vdW-DF2": 0.58, "r²SCAN+rVV10": 0.81, "optB88-vdW": 0.63, "RPBE": 0.7}, {"member": "CoSi(100)", "rev-vdW-DF2": 0.85, "r²SCAN+rVV10": 0.8, "optB88-vdW": 0.98, "RPBE": 1.07}, {"member": "Ni(111)", "rev-vdW-DF2": 0.77, "r²SCAN+rVV10": 0.82, "optB88-vdW": 0.82, "RPBE": 0.85}, {"member": "Rh(111)", "rev-vdW-DF2": 0.77, "r²SCAN+rVV10": 0.66, "optB88-vdW": 0.92, "RPBE": 0.98}, {"member": "Ru(0001)", "rev-vdW-DF2": 0.46, "r²SCAN+rVV10": 0.43, "optB88-vdW": 0.55, "RPBE": 0.53}], "agreement": {"margin": 0.05, "all methods but RPBE": {"on_each_member's_sign": {"agree": 5, "disagree": 0}, "on_each_pair's_order": {"agree": 5, "disagree": 2, "too_close_to_tell": 3}}, "all methods": {"on_each_member's_sign": {"agree": 5, "disagree": 0}, "on_each_pair's_order": {"agree": 5, "disagree": 2, "too_close_to_tell": 3}}, "r²SCAN+rVV10 against rev-vdW-DF2": {"on_each_member's_sign": {"agree": 5, "disagree": 0}, "on_each_pair's_order": {"agree": 5, "disagree": 1, "too_close_to_tell": 4}, "mean_difference": 0.018, "mean_absolute_difference_as_percent_of_the_mean_size": 13.7, "mean_absolute_difference_in_changes_between_members_as_percent_of_their_mean_size": 80.4}, "optB88-vdW against rev-vdW-DF2": {"on_each_member's_sign": {"agree": 5, "disagree": 0}, "on_each_pair's_order": {"agree": 9, "disagree": 0, "too_close_to_tell": 1}, "mean_difference": 0.094, "mean_absolute_difference_as_percent_of_the_mean_size": 13.7, "mean_absolute_difference_in_changes_between_members_as_percent_of_their_mean_size": 28.9}, "RPBE against rev-vdW-DF2": {"on_each_member's_sign": {"agree": 5, "disagree": 0}, "on_each_pair's_order": {"agree": 9, "disagree": 0, "too_close_to_tell": 1}, "mean_difference": 0.14, "mean_absolute_difference_as_percent_of_the_mean_size": 20.4, "mean_absolute_difference_in_changes_between_members_as_percent_of_their_mean_size": 44.3}}}]}